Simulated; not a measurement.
{"subject": "Diffusion of the Ta interstitial along the (10-13) twin boundary of TaN (WC type)", "series": ["Interstitials diffusing along the (10-13) twin boundary of TaN (WC type), in which the moving element changes", "Diffusion of the Ta interstitial along grain boundaries of TaN (WC type), in which the boundary changes"], "method": "Plane-wave PAW r²SCAN, at a cutoff of 510 eV, with no spin–orbit coupling, zero-point energy, tunnelling or entropy. The periodic cell has 168 sites and one defect, 8.8 Å from its images. Its size is fixed, as are the atoms at its second boundary, 12.9 Å away. The perfect crystal's cell has 128 sites, and meshes that are about as dense. The perfect crystal's lowest form was also relaxed in r²SCAN in a cell of 432 sites. That changes its lowest energy by -1.09 eV in r²SCAN, and the segregation energies count from there. PBEsol and RPBE take r²SCAN's change. The perfect crystal's barriers are still the smaller cell's. A learned potential proposed the defect's forms and the hops between them, some of several atoms at once, within about 4.5 Å of the boundary. An optimiser of ours then relaxed on r²SCAN's forces the forms that might be lowest, and the forms and saddles of the lowest routes, aiming at 0.03 eV/Å, on 6 k-points and with a Gaussian smearing of 0.25 eV. Those runs had no spin. Hops in which atoms pass from site to site in a ring round the cell were left out. Each relaxed hop was traced from end to end, in steps that move no atom by more than about 1 Å, so a short one may have no points but its ends and its top. No frequencies were calculated. Each energy is a single point on 30 k-points, with a search for lower electronic states, extrapolated from a smearing of 0.15 eV. There the program solves a few k-points and interpolates to the rest, and the search's trials take a coarser mesh. The other methods are such single points on r²SCAN's deciding structures, on 30 k-points, scaled to their own volume of TaN: PBEsol (480 eV, lengths × 0.9954) and RPBE (480 eV, lengths × 1.0098). Lengths, charges and moments are r²SCAN's. A route is a chain of hops that carries the defect on without end, at least partly along the named direction, and its migration barrier is its highest point over that defect's lowest form. Of the host's atoms only Ta was sent from site to site, so forms and routes with antisites weren't sought, though any that turned up count. They could raise or lower the barrier. The clean boundary has the crystal's composition, and a strongly bound defect may mean that a real one doesn't. Each migration barrier counts from the lowest state in its own cell, so where the boundary binds the mover it can have a higher one than the crystal and still carry more.", "known_errors": "In random cases without a gap, a second search, twice as hard and on another potential, changed the easiest direction's value by 0.03 eV on average (2% of the mean value), and by over 0.1 eV in 4 of 32, and the other direction's by 0.02 eV on average (1% of the mean value), and by over 0.1 eV in 3 of 32. In tests, mostly of metals' grain boundaries, a new search in a cell of about twice the area changed the easiest direction's value by 0.15 eV on average (8% of the mean value), and by over 0.1 eV in 7 of 12, and the other direction's by 0.13 eV on average (6% of the mean value), and by over 0.1 eV in 3 of 11. One ordered boundary or interface at 0 K isn't a real one, which is more disordered and has many routes. ", "lab_check": "Too few measurements could be compared to pass or fail our migration barriers in conducting compounds. The mean error of r²SCAN was 1.56 eV for 3 loosely measured activation energies of guests in films of TiN (205% of their size, with all of ours too high). Such measurements disagree widely, and a film may have open gaps between its grains.", "clean_boundary": {"method": "r²SCAN", "crystal": "WC type", "disorientation_deg": 71.8, "energy_J_m2": 2.235, "excess_volume_A": 0.31, "roomiest_hole_radius_A": 2.03, "roomiest_hole_radius_in_the_bulk_A": 1.84, "repeat_in_coincidence_cells": 1, "found_by": "A search of 2,001 trials on interatomic potentials, ranked by the learned PET-MAD, varied the grains' slide, the boundary's number of atoms and its repeat, at the crystal's composition. r²SCAN relaxed the lowest candidates, and this is the lowest of those that ended soundly, or the simplest that ties with it."}, "doubts": ["Some of these results are doubtful; see the notes after them."], "in_the_perfect_crystal": [{"defect": "the Ta interstitial", "searched": {"PET-MAD": {"starts": 58, "forms": 9, "paths": 821}, "r²SCAN": {"forms": 8, "paths": 4, "further_tops_looked_at": 8}}, "forms": [{"form": "A", "Ta_atom_farthest_off_a_site": {"neighbours_A": {"N": [2.0, 2.0, 2.03], "Ta": [2.44, 2.56]}, "next_atom_beyond_those_A": 3.23, "Voronoi_volume_A3": 12.4, "from_the_nearest_Ta_site_A": 1.28, "Bader_charge_e": 1.31}, "host_atoms_well_off_their_sites": 2, "over_the_lowest_form_eV": {"r²SCAN": 0.0}}, {"form": "B", "Ta_atom_farthest_off_a_site": {"neighbours_A": {"N": [2.0, 2.02, 2.02], "Ta": [2.41, 2.41]}, "next_atom_beyond_those_A": 3.28, "Voronoi_volume_A3": 12.0, "from_the_nearest_Ta_site_A": 1.44, "Bader_charge_e": 1.35}, "host_atoms_well_off_their_sites": 3, "over_the_lowest_form_eV": {"r²SCAN": 0.21}}, {"form": "C", "Ta_atom_farthest_off_a_site": {"neighbours_A": {"N": [1.99, 1.99, 2.06], "Ta": [2.37, 2.37]}, "next_atom_beyond_those_A": 3.27, "Voronoi_volume_A3": 11.8, "from_the_nearest_Ta_site_A": 1.44, "Bader_charge_e": 1.33}, "host_atoms_well_off_their_sites": 3, "over_the_lowest_form_eV": {"r²SCAN": 0.39}}, {"form": "D", "Ta_atom_farthest_off_a_site": {"neighbours_A": {"N": [1.9, 2.08, 2.11], "Ta": [2.29, 2.3]}, "next_atom_beyond_those_A": 2.98, "Voronoi_volume_A3": 11.5, "from_the_nearest_Ta_site_A": 1.16, "Bader_charge_e": 1.11}, "host_atoms_well_off_their_sites": 2, "over_the_lowest_form_eV": {"r²SCAN": 0.95}}, {"form": "E", "Ta_atom_farthest_off_a_site": {"neighbours_A": {"N": [2.06, 2.28, 2.31], "Ta": [2.35, 2.37, 2.39, 2.42]}, "next_atom_beyond_those_A": 2.91, "Voronoi_volume_A3": 11.6, "from_the_nearest_Ta_site_A": 1.9, "Bader_charge_e": 0.15}, "host_atoms_well_off_their_sites": 2, "over_the_lowest_form_eV": {"r²SCAN": 1.35}}, {"form": "F", "Ta_atom_farthest_off_a_site": {"neighbours_A": {"N": [1.81, 2.15, 2.17], "Ta": [2.36, 2.36, 2.38, 2.38]}, "next_atom_beyond_those_A": 2.72, "Voronoi_volume_A3": 10.1, "from_the_nearest_Ta_site_A": 2.05, "Bader_charge_e": 0.37}, "host_atoms_well_off_their_sites": 1, "over_the_lowest_form_eV": {"r²SCAN": 1.7}}, {"form": "G", "Ta_atom_farthest_off_a_site": {"neighbours_A": {"N": [1.78, 2.14, 2.14], "Ta": [2.36, 2.36, 2.39, 2.39]}, "next_atom_beyond_those_A": 2.68, "Voronoi_volume_A3": 9.8, "from_the_nearest_Ta_site_A": 2.01, "Bader_charge_e": 0.4}, "host_atoms_well_off_their_sites": 1, "over_the_lowest_form_eV": {"r²SCAN": 1.92}}, {"form": "H", "Ta_atom_farthest_off_a_site": {"neighbours_A": {"N": [1.85, 2.07], "Ta": [2.23, 2.23]}, "next_atom_beyond_those_A": 2.54, "Voronoi_volume_A3": 11.0, "from_the_nearest_Ta_site_A": 1.5, "Bader_charge_e": 0.89}, "host_atoms_well_off_their_sites": 1, "over_the_lowest_form_eV": {"r²SCAN": 3.4}}], "main_hops": [{"hop": 1, "between_forms": ["A", "A"], "atoms_that_move_A": [["Ta", 1.04], ["Ta", 1.03]], "Ta_at_the_top": {"neighbours_A": {"N": [2.04, 2.1]}, "next_atom_beyond_those_A": 2.33, "Voronoi_volume_A3": 11.8, "Bader_charge_e": 0.96}, "top_over_its_two_ends_eV": {"r²SCAN": [0.29, 0.29]}, "top_over_the_lowest_form_eV": {"r²SCAN": 0.29}}], "lowest_route_in_any_direction": {"hops_in_a_repeat": 2, "repeat_A": 5.77, "highest_hop": 1, "migration_barrier_eV": {"r²SCAN": 0.29, "PBEsol": 0.21, "RPBE": 0.29}}}], "at_the_boundary": [{"defect": "the Ta interstitial", "searched": {"PET-MAD": {"starts": 185, "forms": 43, "paths": 1049}, "r²SCAN": {"forms": 12, "paths": 10, "further_tops_looked_at": 12}}, "forms": [{"form": "A", "Ta_atom_farthest_off_a_site": {"height_A": 0.54, "neighbours_A": {"N": [2.02, 2.03, 2.03, 2.23, 2.23]}, "next_atom_beyond_those_A": 2.55, "Voronoi_volume_A3": 10.4, "from_the_nearest_Ta_site_A": 1.87}, "host_atoms_well_off_their_sites": 2, "over_the_lowest_form_eV": {"r²SCAN": 0.0}}, {"form": "B", "Ta_atom_farthest_off_a_site": {"height_A": 0.51, "neighbours_A": {"N": [2.01, 2.04, 2.04, 2.25, 2.26]}, "next_atom_beyond_those_A": 2.54, "Voronoi_volume_A3": 10.7, "from_the_nearest_Ta_site_A": 1.92, "Bader_charge_e": 1.82}, "host_atoms_well_off_their_sites": 3, "over_the_lowest_form_eV": {"r²SCAN": 1.05}}, {"form": "C", "Ta_atom_farthest_off_a_site": {"height_A": 0.66, "neighbours_A": {"N": [1.91]}, "next_atom_beyond_those_A": 2.31, "Voronoi_volume_A3": 13.4, "from_the_nearest_Ta_site_A": 1.74, "Bader_charge_e": 0.74}, "host_atoms_well_off_their_sites": 3, "over_the_lowest_form_eV": {"r²SCAN": 1.33}}, {"form": "D", "Ta_atom_farthest_off_a_site": {"height_A": 1.32, "neighbours_A": {"N": [2.04, 2.04]}, "next_atom_beyond_those_A": 2.36, "Voronoi_volume_A3": 12.3, "from_the_nearest_Ta_site_A": 2.1, "Bader_charge_e": 0.67}, "host_atoms_well_off_their_sites": 3, "over_the_lowest_form_eV": {"r²SCAN": 1.46}}, {"form": "E", "Ta_atom_farthest_off_a_site": {"height_A": 1.33, "neighbours_A": {"N": [2.05, 2.05]}, "next_atom_beyond_those_A": 2.33, "Voronoi_volume_A3": 12.3, "from_the_nearest_Ta_site_A": 2.13, "Bader_charge_e": 0.71}, "host_atoms_well_off_their_sites": 4, "over_the_lowest_form_eV": {"r²SCAN": 1.68}}, {"form": "F", "Ta_atom_farthest_off_a_site": {"height_A": 1.03, "neighbours_A": {"N": [1.96, 1.99]}, "next_atom_beyond_those_A": 2.34, "Voronoi_volume_A3": 11.9, "from_the_nearest_Ta_site_A": 2.11, "Bader_charge_e": 0.69}, "host_atoms_well_off_their_sites": 2, "over_the_lowest_form_eV": {"r²SCAN": 1.76}}, {"form": "G", "Ta_atom_farthest_off_a_site": {"height_A": 0.6, "neighbours_A": {"N": [1.99, 1.99]}, "next_atom_beyond_those_A": 2.38, "Voronoi_volume_A3": 11.6, "from_the_nearest_Ta_site_A": 2.2, "Bader_charge_e": 0.62}, "host_atoms_well_off_their_sites": 1, "over_the_lowest_form_eV": {"r²SCAN": 1.77}}, {"form": "H", "Ta_atom_farthest_off_a_site": {"height_A": 0.84, "neighbours_A": {"N": [1.99, 2.24, 2.39], "Ta": [2.51, 2.55, 2.56, 2.62]}, "next_atom_beyond_those_A": 3.0, "Voronoi_volume_A3": 12.5, "from_the_nearest_Ta_site_A": 2.02, "Bader_charge_e": 0.51}, "host_atoms_well_off_their_sites": 2, "over_the_lowest_form_eV": {"r²SCAN": 2.03}}, {"form": "I", "Ta_atom_farthest_off_a_site": {"height_A": 0.84, "neighbours_A": {"N": [1.92, 2.1, 2.27], "Ta": [2.48]}, "next_atom_beyond_those_A": 2.55, "Voronoi_volume_A3": 11.8, "from_the_nearest_Ta_site_A": 2.1, "Bader_charge_e": 0.68}, "host_atoms_well_off_their_sites": 2, "over_the_lowest_form_eV": {"r²SCAN": 2.38}}], "main_hops": [{"hop": 1, "between_forms": ["A", "B"], "atoms_that_move_A": [["N", 1.86]], "N_at_the_top": {"height_A": 0.79, "neighbours_A": {"Ta": [2.04, 2.11]}, "next_atom_beyond_those_A": 2.67, "Voronoi_volume_A3": 13.9}, "top_over_its_two_ends_eV": {"r²SCAN": [2.21, 1.16]}, "top_over_the_lowest_form_eV": {"r²SCAN": 2.21}}, {"hop": 2, "between_forms": ["F", "H"], "atoms_that_move_A": [["N", 1.21]], "N_at_the_top": {"height_A": 0.55, "neighbours_A": {"Ta": [2.0, 2.09]}, "next_atom_beyond_those_A": 2.37, "Voronoi_volume_A3": 11.2, "Bader_charge_e": -1.54}, "top_over_its_two_ends_eV": {"r²SCAN": [0.63, 0.36]}, "top_over_the_lowest_form_eV": {"r²SCAN": 2.39}}, {"hop": 3, "between_forms": ["A", "G"], "atoms_that_move_A": [["Ta", 1.68], ["Ta", 1.52]], "Ta_at_the_top": {"height_A": 0.54, "neighbours_A": {"N": [1.93, 2.07, 2.26], "Ta": [2.48]}, "next_atom_beyond_those_A": 2.6, "Voronoi_volume_A3": 12.5, "Bader_charge_e": 0.84}, "top_over_its_two_ends_eV": {"r²SCAN": [2.61, 0.84]}, "top_over_the_lowest_form_eV": {"r²SCAN": 2.61}}, {"hop": 4, "between_forms": ["H", "A"], "atoms_that_move_A": [["N", 1.72], ["Ta", 1.43], ["Ta", 1.21]], "N_at_the_top": {"height_A": 1.27, "neighbours_A": {"Ta": [1.91, 1.99]}, "next_atom_beyond_those_A": 2.35, "Voronoi_volume_A3": 10.7}, "top_over_its_two_ends_eV": {"r²SCAN": [0.99, 3.02]}, "top_over_the_lowest_form_eV": {"r²SCAN": 3.02}}, {"hop": 5, "between_forms": ["B", "F"], "atoms_that_move_A": [["Ta", 3.2], ["Ta", 2.34], ["Ta", 0.97]], "Ta_at_the_top": {"height_A": 0.23, "neighbours_A": {"N": [1.97, 2.02]}, "next_atom_beyond_those_A": 2.37, "Voronoi_volume_A3": 12.4, "Bader_charge_e": 1.4, "moment_muB": 0.02}, "top_over_its_two_ends_eV": {"r²SCAN": [4.0, 3.3]}, "top_over_the_lowest_form_eV": {"r²SCAN": 5.05}}], "lowest_route_along_[1-210]": {"hops_in_a_repeat": 2, "repeat_A": {"[1-210]": 2.94, "[30-3-2]": 0.0}, "highest_hop": 3, "migration_barrier_eV": {"r²SCAN": 2.61, "PBEsol": 2.77, "RPBE": 2.46}}, "lowest_route_along_[30-3-2]": {"hops_in_a_repeat": 4, "repeat_A": {"[1-210]": 1.47, "[30-3-2]": 8.16}, "highest_hop": 5, "migration_barrier_eV": {"r²SCAN": 5.05, "PBEsol": 4.99, "RPBE": 4.51}}}], "result": {"in the perfect crystal": {"migration_barrier_eV": {"r²SCAN": 0.29, "PBEsol": 0.21, "RPBE": 0.29}}, "along [1-210]": {"migration_barrier_eV": {"r²SCAN": 2.61, "PBEsol": 2.77, "RPBE": 2.46}}, "along [30-3-2]": {"migration_barrier_eV": {"r²SCAN": 5.05, "PBEsol": 4.99, "RPBE": 4.51}}, "segregation_energy_eV_negative_if_bound": {"r²SCAN": -9.39, "PBEsol": -9.27, "RPBE": -8.42}, "easiest_top_over_the_lowest_state_in_the_perfect_crystal_eV": {"r²SCAN": -6.79, "PBEsol": -6.51, "RPBE": -5.96}, "easiest_direction_less_the_perfect_crystal_eV": {"r²SCAN": 2.32, "PBEsol": 2.56, "RPBE": 2.17}, "agreement": "The methods agree on the sign. In r²SCAN, PBEsol and RPBE the migration barrier is higher along the boundary. They span 0.39 eV, or 15% of the largest.", "with_the_segregation_energy_counted": {"about": "That difference plus the segregation energy is the change in the activation energy of the flux that this defect carries, while it's dilute and in equilibrium with the perfect crystal. A strongly bound one soon fills its sites, and then gains less. Another defect may carry more.", "easiest_direction_less_the_perfect_crystal_eV": {"r²SCAN": -7.08, "PBEsol": -6.71, "RPBE": -6.25}, "agreement": "The methods agree on the sign. In r²SCAN, PBEsol and RPBE that flux has a lower activation energy along the boundary. They span 0.83 eV, or 12% of the largest."}, "log10_rates": {"about": "The common logarithm of (kT/h) exp(−E/kT), per second, with that migration barrier as E. The prefactor is assumed, and entropies and correlation are left out, so it may be off by a few powers of ten. It's for a defect that is already there.", "at_100_C": {"easiest direction": {"r²SCAN": -22.4, "PBEsol": -24.5, "RPBE": -20.3, "spread": 4.2}, "perfect crystal": {"r²SCAN": 9.0, "PBEsol": 10.1, "RPBE": 9.0, "spread": 1.1}}, "at_400_C": {"easiest direction": {"r²SCAN": -6.4, "PBEsol": -7.6, "RPBE": -5.3, "spread": 2.3}, "perfect crystal": {"r²SCAN": 11.0, "PBEsol": 11.6, "RPBE": 11.0, "spread": 0.6}}}}, "structures": {"of": "the Ta interstitial, at the boundary, relaxed in r²SCAN", "cell_A": [[8.8095, 0.0, 0.0], [4.4048, 8.1564, 0.0], [0.0, 0.0, 25.8079]], "boundary_at_z_A": 12.9, "symbols": "N N N N N N N N N N N N Ta Ta Ta Ta Ta Ta Ta Ta Ta Ta Ta Ta N N N N N N N N N N N N N N N N N N N N N N N N N N N N N N N N N N N N N N N N N N N N N N N N N N N N N N N N N N N N N N N N N N N N N N N N Ta Ta Ta Ta Ta Ta Ta Ta Ta Ta Ta Ta Ta Ta Ta Ta Ta Ta Ta Ta Ta Ta Ta Ta Ta Ta Ta Ta Ta Ta Ta Ta Ta Ta Ta Ta Ta Ta Ta Ta Ta Ta Ta Ta Ta Ta Ta Ta Ta Ta Ta Ta Ta Ta Ta Ta Ta Ta Ta Ta Ta Ta Ta Ta Ta Ta Ta Ta Ta Ta Ta Ta Ta", "lowest_form_A": [[1.47, 7.65, 0.39], [1.47, 2.01, 1.63], [2.94, 4.47, 24.13], [1.47, 2.12, 24.96], [4.4, 7.65, 0.39], [4.4, 2.01, 1.63], [5.87, 4.47, 24.13], [4.4, 2.12, 24.96], [7.34, 7.65, 0.39], [7.34, 2.01, 1.63], [8.81, 4.47, 24.13], [7.34, 2.12, 24.96], [2.94, 3.13, 0.38], [1.47, 5.54, 1.38], [2.94, 0.81, 24.15], [2.94, 6.53, 25.02], [5.87, 3.13, 0.38], [4.4, 5.54, 1.38], [5.87, 0.81, 24.15], [5.87, 6.53, 25.02], [8.81, 3.13, 0.38], [7.34, 5.54, 1.38], [8.81, 0.81, 24.15], [8.81, 6.53, 25.02], [2.94, 4.26, 2.38], [1.47, 6.71, 3.19], [1.47, 0.87, 4.12], [2.93, 3.25, 5.04], [1.46, 5.65, 5.9], [2.93, 8.0, 6.79], [2.93, 2.2, 7.68], [1.46, 4.59, 8.57], [2.88, 6.96, 9.44], [2.94, 1.19, 10.43], [1.46, 3.57, 11.14], [3.0, 5.91, 12.02], [2.92, 0.6, 13.41], [2.83, 6.34, 14.59], [1.47, 3.95, 15.36], [2.97, 1.5, 16.24], [2.94, 7.3, 17.12], [1.47, 4.9, 18.02], [2.94, 2.5, 18.9], [1.47, 0.12, 19.8], [1.47, 5.9, 20.68], [2.94, 3.5, 21.55], [1.47, 1.11, 22.48], [1.47, 6.86, 23.38], [5.87, 4.26, 2.38], [4.4, 6.71, 3.19], [4.4, 0.87, 4.12], [5.87, 3.25, 5.04], [4.4, 5.65, 5.9], [5.88, 8.0, 6.79], [5.88, 2.2, 7.68], [4.4, 4.59, 8.54], [5.92, 6.96, 9.44], [5.87, 1.19, 10.43], [4.4, 3.49, 11.02], [5.82, 5.91, 12.02], [5.89, 0.6, 13.41], [5.98, 6.34, 14.59], [4.4, 3.91, 15.37], [5.84, 1.5, 16.24], [5.87, 7.3, 17.12], [4.4, 4.9, 18.0], [5.87, 2.5, 18.9], [4.4, 0.12, 19.8], [4.4, 5.9, 20.68], [5.87, 3.5, 21.55], [4.4, 1.11, 22.48], [4.4, 6.86, 23.38], [8.81, 4.26, 2.38], [7.34, 6.71, 3.19], [7.34, 0.87, 4.12], [8.81, 3.25, 5.04], [7.34, 5.65, 5.9], [8.81, 7.99, 6.8], [8.81, 2.22, 7.68], [7.35, 4.59, 8.57], [8.81, 6.97, 9.51], [8.81, 1.2, 10.39], [7.34, 3.57, 11.14], [8.81, 5.95, 12.05], [8.81, 0.74, 13.62], [8.81, 6.21, 14.56], [7.34, 3.95, 15.36], [8.81, 1.52, 16.25], [8.81, 7.28, 17.11], [7.34, 4.9, 18.02], [8.81, 2.5, 18.91], [7.34, 0.12, 19.8], [7.34, 5.9, 20.68], [8.81, 3.5, 21.56], [7.34, 1.11, 22.48], [7.34, 6.86, 23.38], [2.94, 8.02, 2.05], [2.94, 2.2, 3.12], [1.47, 4.57, 4.0], [2.94, 6.96, 4.83], [2.94, 1.15, 5.76], [1.47, 3.52, 6.66], [2.93, 5.9, 7.52], [2.94, 0.11, 8.45], [1.46, 2.48, 9.33], [2.91, 4.81, 10.19], [1.48, 7.24, 11.18], [1.44, 1.59, 12.06], [1.47, 5.05, 13.35], [2.88, 2.64, 14.33], [1.53, 0.29, 15.17], [1.45, 6.0, 16.1], [2.94, 3.6, 16.97], [1.47, 1.21, 17.87], [1.47, 6.99, 18.77], [2.94, 4.6, 19.65], [1.47, 2.21, 20.55], [1.47, 7.98, 21.45], [2.94, 5.59, 22.32], [1.47, 3.25, 23.21], [5.87, 8.02, 2.05], [5.87, 2.2, 3.12], [4.4, 4.57, 4.0], [5.87, 6.96, 4.83], [5.87, 1.15, 5.76], [4.4, 3.52, 6.65], [5.88, 5.9, 7.52], [5.87, 0.11, 8.45], [4.4, 2.44, 9.29], [5.9, 4.81, 10.19], [4.4, 6.88, 13.44], [4.4, 1.49, 12.1], [4.4, 4.23, 12.78], [5.93, 2.64, 14.33], [4.4, 0.19, 15.04], [4.4, 5.96, 16.08], [5.87, 3.6, 16.97], [4.4, 1.2, 17.85], [4.4, 6.99, 18.76], [5.87, 4.6, 19.65], [4.4, 2.21, 20.54], [4.4, 7.98, 21.45], [5.87, 5.59, 22.32], [4.4, 3.25, 23.21], [8.81, 8.02, 2.05], [8.81, 2.2, 3.12], [7.34, 4.57, 4.0], [8.81, 6.96, 4.83], [8.81, 1.15, 5.76], [7.34, 3.52, 6.66], [8.81, 5.9, 7.55], [8.81, 0.13, 8.4], [7.35, 2.48, 9.33], [8.81, 4.82, 10.24], [7.33, 7.24, 11.18], [7.37, 1.59, 12.06], [7.34, 5.05, 13.35], [8.81, 2.69, 14.36], [7.28, 0.29, 15.17], [7.36, 6.0, 16.1], [8.81, 3.61, 17.0], [7.34, 1.21, 17.87], [7.34, 6.99, 18.77], [8.81, 4.6, 19.66], [7.34, 2.21, 20.55], [7.34, 7.98, 21.45], [8.81, 5.59, 22.32], [7.34, 3.25, 23.21], [4.4, 7.2, 10.91]], "top_of_the_easiest_route_A": [[1.47, 7.65, 0.39], [1.47, 2.01, 1.63], [2.94, 4.47, 24.13], [1.47, 2.12, 24.96], [4.4, 7.65, 0.39], [4.4, 2.01, 1.63], [5.87, 4.47, 24.13], [4.4, 2.12, 24.96], [7.34, 7.65, 0.39], [7.34, 2.01, 1.63], [8.81, 4.47, 24.13], [7.34, 2.12, 24.96], [2.94, 3.13, 0.38], [1.47, 5.54, 1.38], [2.94, 0.81, 24.15], [2.94, 6.53, 25.02], [5.87, 3.13, 0.38], [4.4, 5.54, 1.38], [5.87, 0.81, 24.15], [5.87, 6.53, 25.02], [8.81, 3.13, 0.38], [7.34, 5.54, 1.38], [8.81, 0.81, 24.15], [8.81, 6.53, 25.02], [2.93, 4.26, 2.38], [1.46, 6.73, 3.19], [1.46, 0.9, 4.12], [2.92, 3.28, 5.03], [1.45, 5.69, 5.89], [2.92, 8.04, 6.79], [2.9, 2.26, 7.68], [1.44, 4.64, 8.57], [2.9, 7.04, 9.46], [2.91, 1.25, 10.41], [1.44, 3.68, 11.2], [2.9, 6.04, 11.99], [2.93, 0.55, 13.39], [2.84, 6.15, 14.66], [1.52, 3.88, 15.32], [2.96, 1.44, 16.18], [2.97, 7.24, 17.14], [1.49, 4.85, 18.04], [2.95, 2.45, 18.91], [1.48, 0.09, 19.81], [1.48, 5.87, 20.69], [2.95, 3.47, 21.56], [1.48, 1.09, 22.48], [1.47, 6.85, 23.38], [5.87, 4.26, 2.38], [4.39, 6.73, 3.18], [4.39, 0.9, 4.12], [5.86, 3.28, 5.03], [4.38, 5.69, 5.88], [5.85, 8.05, 6.78], [5.86, 2.25, 7.68], [4.35, 4.65, 8.51], [5.86, 7.05, 9.44], [5.84, 1.22, 10.38], [4.28, 3.61, 10.95], [5.91, 5.97, 11.93], [5.89, 0.47, 13.38], [6.03, 6.26, 14.68], [4.45, 3.82, 15.54], [5.9, 1.39, 16.24], [5.9, 7.25, 17.15], [4.43, 4.83, 18.06], [5.9, 2.44, 18.92], [4.42, 0.09, 19.81], [4.42, 5.87, 20.69], [5.88, 3.47, 21.56], [4.41, 1.09, 22.48], [4.41, 6.85, 23.39], [8.8, 4.26, 2.38], [7.33, 6.73, 3.19], [7.33, 0.9, 4.12], [8.8, 3.28, 5.04], [7.33, 5.69, 5.88], [8.79, 8.04, 6.79], [8.79, 2.26, 7.69], [7.33, 4.64, 8.54], [8.78, 7.01, 9.48], [8.78, 1.27, 10.42], [7.23, 3.64, 11.12], [8.8, 5.99, 12.04], [8.82, 0.21, 13.18], [8.87, 6.21, 14.63], [7.38, 3.89, 15.46], [8.84, 1.44, 16.16], [8.84, 7.25, 17.14], [7.37, 4.86, 18.06], [8.83, 2.45, 18.9], [7.36, 0.09, 19.8], [7.36, 5.87, 20.69], [8.82, 3.47, 21.56], [7.35, 1.09, 22.48], [7.35, 6.85, 23.39], [2.93, 8.03, 2.04], [2.93, 2.21, 3.12], [1.46, 4.59, 4.0], [2.92, 6.99, 4.82], [2.92, 1.18, 5.76], [1.45, 3.57, 6.66], [2.91, 5.96, 7.52], [2.91, 0.16, 8.44], [1.44, 2.55, 9.36], [2.89, 4.91, 10.19], [1.44, 7.28, 11.16], [1.44, 1.61, 12.12], [1.59, 4.88, 13.24], [3.07, 2.66, 14.31], [1.52, 0.2, 15.04], [1.48, 5.93, 16.13], [2.96, 3.53, 17.0], [1.49, 1.15, 17.84], [1.49, 6.95, 18.78], [2.95, 4.56, 19.67], [1.48, 2.17, 20.54], [1.48, 7.96, 21.46], [2.94, 5.57, 22.33], [1.47, 3.24, 23.21], [5.87, 8.03, 2.04], [5.87, 2.21, 3.12], [4.39, 4.59, 3.99], [5.86, 7.0, 4.82], [5.86, 1.18, 5.76], [4.38, 3.57, 6.63], [5.85, 5.96, 7.49], [5.85, 0.15, 8.44], [4.36, 2.5, 9.27], [5.84, 4.95, 10.06], [4.42, 6.07, 13.5], [4.38, 1.43, 12.05], [5.58, 3.78, 12.37], [5.94, 2.53, 14.48], [4.43, 0.14, 15.06], [4.44, 5.91, 16.18], [5.91, 3.55, 17.04], [4.42, 1.14, 17.86], [4.43, 6.95, 18.78], [5.9, 4.56, 19.68], [4.42, 2.17, 20.55], [4.42, 7.96, 21.46], [5.88, 5.57, 22.33], [4.41, 3.24, 23.21], [8.8, 8.03, 2.04], [8.8, 2.21, 3.12], [7.33, 4.59, 3.99], [8.8, 6.99, 4.82], [8.79, 1.19, 5.76], [7.32, 3.57, 6.65], [8.79, 5.95, 7.53], [8.79, 0.18, 8.43], [7.31, 2.53, 9.32], [8.78, 4.88, 10.23], [7.33, 7.3, 11.13], [7.32, 1.52, 12.08], [7.5, 5.28, 13.46], [8.77, 2.68, 14.3], [7.36, 0.12, 15.04], [7.39, 5.95, 16.17], [8.84, 3.54, 16.99], [7.38, 1.14, 17.84], [7.36, 6.95, 18.79], [8.83, 4.56, 19.66], [7.36, 2.17, 20.55], [7.35, 7.96, 21.46], [8.82, 5.57, 22.33], [7.35, 3.24, 23.21], [4.39, 7.33, 11.08]]}, "notes_on_the_results": {"doubts": ["For the Ta interstitial, at the boundary: at its highest point along [30-3-2] the two sides have sheared by 0.4 Å, which one defect couldn't do to a wide boundary, so that barrier may depend on the cell's width."]}, "run_times": ["search for forms and paths on the learned potential PET-MAD (169 atoms): 6,923 s on 16 vCPUs (AMD EPYC).", "r²SCAN relaxations of forms, paths and saddles in the DFT code, 13 runs (169 atoms): 27 to 251 s each on one H100.", "force constants on the learned potential PET-MAD, from which DFT's optimiser starts, 10 runs (169 atoms): 49 to 212 s each on 8 vCPUs (AMD EPYC, Intel Xeon).", "search for forms and paths on the learned potential PET-MAD, 18 runs (129 to 169 atoms): 35 to 2,667 s each on 8 vCPUs (AMD EPYC, Intel Xeon).", "r²SCAN single point, with a search for lower electronic states, in the DFT code, 26 runs (129 to 433 atoms): 39 to 234 s each on one H100.", "PBEsol stresses of the perfect crystal, for its lattice, in the DFT code (2 atoms): 7 s on 16 vCPUs (AMD EPYC).", "PBEsol single point, with a search for lower electronic states, in the DFT code, 5 runs (129 to 169 atoms): 26 to 42 s each on one H100.", "RPBE stresses of the perfect crystal, for its lattice, in the DFT code (2 atoms): 10 s on 16 vCPUs (AMD EPYC).", "RPBE single point, with a search for lower electronic states, in the DFT code, 5 runs (129 to 169 atoms): 26 to 52 s each on one H100.", "r²SCAN single point, with a search for lower electronic states, in the DFT code, 2 runs (128 to 168 atoms): 491 to 1,312 s each on 16 vCPUs (AMD EPYC, Intel Xeon).", "PBEsol single point, with a search for lower electronic states, in the DFT code, 2 runs (128 to 168 atoms): 308 to 972 s each on 16 vCPUs (AMD EPYC).", "RPBE single point, with a search for lower electronic states, in the DFT code, 2 runs (128 to 168 atoms): 261 to 596 s each on 16 vCPUs (AMD EPYC, AMD EPYC 9R45).", "r²SCAN relaxations of forms, paths and saddles in the DFT code, 14 runs (129 atoms): 922 to 8,210 s each on 8 vCPUs (AMD EPYC, AMD EPYC 9755).", "r²SCAN relaxation (129 atoms): 434 s on 8 vCPUs (AMD EPYC 9755).", "r²SCAN relaxation (433 atoms): 50 s on one H100."]}